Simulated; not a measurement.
{"series": "recombinative desorption, as the strain changes (reaction: Cl* + H* → HCl(g); crystal: Si₀.₅Ge₀.₅; face: (001)-2×1; cover of the other sites: H; at neighbouring atoms of two dimers in one row (Si–Cl and Si–H))", "what_changes": "the strain", "about": "These values are gathered from the members' own records, and the series may have further members that aren't given here. A pair of members is compared in the methods that have both. The methods disagree on it if two put it in opposite orders, each by more than any stated margin, and it's otherwise too close to tell if one is within that margin. Signs are counted likewise. A percentage is null where the mean size is within the margin. Agreement between methods doesn't show that they're right.", "quantities": [{"quantity": "the barrier from the lowest earlier minimum on the surface to the saddle, in eV", "methods_and_checks": [{"for": ["that of growth on Si"], "about": "Plane-wave PAW DFT on slabs in the DFT code, with no zero-point terms. A learned potential proposed the structures, r²SCAN+rVV10 converged them, and any other method is a single point on those. This sort of step missed our check against measurements. Against 6 measured barriers to the desorption of H₂ from Si, Ge and diamond, and of HCl and HBr from Ge, with zero-point terms added and the lowest of our mechanisms for each, r²SCAN+rVV10 was off by 0.33 eV on average (15% of their mean size), and too high in 4. On the same structures the error was 0.34 eV (15%) in HSE06-D3(BJ), 0.43 eV (19%) in rev-vdW-DF2, 0.49 eV (21%) in RPBE. Of 8 differences over 0.3 eV between those cases, r²SCAN+rVV10 had the right sign in 8, and was off by 0.63 eV (39%) on average. Most of the references rest on desorption peaks with an assumed prefactor, and are uncertain by about 15%. The largest misses, on diamond, are each for one mechanism. RPBE has no dispersion term, so can put a state that dispersion binds, as it does a large adsorbed molecule, far too high. The methods' agreement is therefore also counted without it. A value “on a cluster” is a hybrid's on the slab, corrected to the named method on a cluster that is cut from it, and so isn't independent of that hybrid's."}, {"for": ["none"], "about": "Plane-wave PAW DFT on slabs in the DFT code, with no zero-point terms. A learned potential proposed the structures, r²SCAN+rVV10 converged them, and any other method is a single point on those. This sort of step missed our check against measurements. Against 6 measured barriers to the desorption of H₂ from Si, Ge and diamond, and of HCl and HBr from Ge, with zero-point terms added and the lowest of our mechanisms for each, r²SCAN+rVV10 was off by 0.33 eV on average (15% of their mean size), and too high in 4. On the same structures the error was 0.34 eV (15%) in HSE06-D3(BJ), 0.43 eV (19%) in rev-vdW-DF2, 0.49 eV (21%) in RPBE. Of 8 differences over 0.3 eV between those cases, r²SCAN+rVV10 had the right sign in 8, and was off by 0.63 eV (39%) on average. Most of the references rest on desorption peaks with an assumed prefactor, and are uncertain by about 15%. The largest misses, on diamond, are each for one mechanism. RPBE has no dispersion term, so can put a state that dispersion binds, as it does a large adsorbed molecule, far too high. The methods' agreement is therefore also counted without it."}], "members": [{"member": "that of growth on Si", "note": "Its own record lists a doubt. Its saddle is very loose, or another motion's.", "r²SCAN+rVV10": 3.12, "HSE06-D3(BJ)": 3.03, "rev-vdW-DF2": 2.79, "RPBE": 2.67, "ωB97M-V on a cluster": 3.34}, {"member": "none", "r²SCAN+rVV10": 3.02, "HSE06-D3(BJ)": 2.99, "rev-vdW-DF2": 2.74, "RPBE": 2.78}], "agreement": {"margin": 0.03, "all methods but RPBE and ωB97M-V on a cluster": {"on_each_member's_sign": {"agree": 2, "disagree": 0}, "on_each_pair's_order": {"agree": 1, "disagree": 0}}, "all methods": {"on_each_member's_sign": {"agree": 2, "disagree": 0}, "on_each_pair's_order": {"agree": 0, "disagree": 1}}, "HSE06-D3(BJ) against r²SCAN+rVV10": {"on_each_member's_sign": {"agree": 2, "disagree": 0}, "on_each_pair's_order": {"agree": 1, "disagree": 0}, "mean_difference": -0.06, "mean_absolute_difference_as_percent_of_the_mean_size": 2.0, "mean_absolute_difference_in_changes_between_members_as_percent_of_their_mean_size": 60.0}, "rev-vdW-DF2 against r²SCAN+rVV10": {"on_each_member's_sign": {"agree": 2, "disagree": 0}, "on_each_pair's_order": {"agree": 1, "disagree": 0}, "mean_difference": -0.305, "mean_absolute_difference_as_percent_of_the_mean_size": 9.9, "mean_absolute_difference_in_changes_between_members_as_percent_of_their_mean_size": 50.0}, "RPBE against r²SCAN+rVV10": {"on_each_member's_sign": {"agree": 2, "disagree": 0}, "on_each_pair's_order": {"agree": 0, "disagree": 1}, "mean_difference": -0.345, "mean_absolute_difference_as_percent_of_the_mean_size": 11.2, "mean_absolute_difference_in_changes_between_members_as_percent_of_their_mean_size": 210.0}}}, {"quantity": "the largest rise on the whole way from the reactants to the products, any desorption included, in eV", "methods_and_checks": [{"for": ["that of growth on Si"], "about": "Plane-wave PAW DFT on slabs in the DFT code, with no zero-point terms. A learned potential proposed the structures, r²SCAN+rVV10 converged them, and any other method is a single point on those. This sort of step missed our check against measurements. Against 6 measured barriers to the desorption of H₂ from Si, Ge and diamond, and of HCl and HBr from Ge, with zero-point terms added and the lowest of our mechanisms for each, r²SCAN+rVV10 was off by 0.33 eV on average (15% of their mean size), and too high in 4. On the same structures the error was 0.34 eV (15%) in HSE06-D3(BJ), 0.43 eV (19%) in rev-vdW-DF2, 0.49 eV (21%) in RPBE. Of 8 differences over 0.3 eV between those cases, r²SCAN+rVV10 had the right sign in 8, and was off by 0.63 eV (39%) on average. Most of the references rest on desorption peaks with an assumed prefactor, and are uncertain by about 15%. The largest misses, on diamond, are each for one mechanism. RPBE has no dispersion term, so can put a state that dispersion binds, as it does a large adsorbed molecule, far too high. The methods' agreement is therefore also counted without it. A value “on a cluster” is a hybrid's on the slab, corrected to the named method on a cluster that is cut from it, and so isn't independent of that hybrid's."}, {"for": ["none"], "about": "Plane-wave PAW DFT on slabs in the DFT code, with no zero-point terms. A learned potential proposed the structures, r²SCAN+rVV10 converged them, and any other method is a single point on those. This sort of step missed our check against measurements. Against 6 measured barriers to the desorption of H₂ from Si, Ge and diamond, and of HCl and HBr from Ge, with zero-point terms added and the lowest of our mechanisms for each, r²SCAN+rVV10 was off by 0.33 eV on average (15% of their mean size), and too high in 4. On the same structures the error was 0.34 eV (15%) in HSE06-D3(BJ), 0.43 eV (19%) in rev-vdW-DF2, 0.49 eV (21%) in RPBE. Of 8 differences over 0.3 eV between those cases, r²SCAN+rVV10 had the right sign in 8, and was off by 0.63 eV (39%) on average. Most of the references rest on desorption peaks with an assumed prefactor, and are uncertain by about 15%. The largest misses, on diamond, are each for one mechanism. RPBE has no dispersion term, so can put a state that dispersion binds, as it does a large adsorbed molecule, far too high. The methods' agreement is therefore also counted without it."}], "members": [{"member": "that of growth on Si", "note": "Its own record lists a doubt.", "r²SCAN+rVV10": 3.23, "HSE06-D3(BJ)": 3.22, "rev-vdW-DF2": 3.15, "RPBE": 2.83}, {"member": "none", "r²SCAN+rVV10": 3.19, "HSE06-D3(BJ)": 3.19, "rev-vdW-DF2": 3.12, "RPBE": 2.81}], "agreement": {"margin": 0.03, "all methods but RPBE": {"on_each_member's_sign": {"agree": 2, "disagree": 0}, "on_each_pair's_order": {"agree": 0, "disagree": 0, "too_close_to_tell": 1}}, "all methods": {"on_each_member's_sign": {"agree": 2, "disagree": 0}, "on_each_pair's_order": {"agree": 0, "disagree": 0, "too_close_to_tell": 1}}, "HSE06-D3(BJ) against r²SCAN+rVV10": {"on_each_member's_sign": {"agree": 2, "disagree": 0}, "on_each_pair's_order": {"agree": 0, "disagree": 0, "too_close_to_tell": 1}, "mean_difference": -0.005, "mean_absolute_difference_as_percent_of_the_mean_size": 0.2, "mean_absolute_difference_in_changes_between_members_as_percent_of_their_mean_size": 25.0}, "rev-vdW-DF2 against r²SCAN+rVV10": {"on_each_member's_sign": {"agree": 2, "disagree": 0}, "on_each_pair's_order": {"agree": 0, "disagree": 0, "too_close_to_tell": 1}, "mean_difference": -0.075, "mean_absolute_difference_as_percent_of_the_mean_size": 2.3, "mean_absolute_difference_in_changes_between_members_as_percent_of_their_mean_size": 25.0}, "RPBE against r²SCAN+rVV10": {"on_each_member's_sign": {"agree": 2, "disagree": 0}, "on_each_pair's_order": {"agree": 0, "disagree": 0, "too_close_to_tell": 1}, "mean_difference": -0.39, "mean_absolute_difference_as_percent_of_the_mean_size": 12.1, "mean_absolute_difference_in_changes_between_members_as_percent_of_their_mean_size": 50.0}}}, {"quantity": "the reaction energy, in eV", "methods_and_checks": [{"for": ["that of growth on Si"], "about": "Plane-wave PAW DFT on slabs in the DFT code, with no zero-point terms. A learned potential proposed the structures, r²SCAN+rVV10 converged them, and any other method is a single point on those. This sort of step missed our check against measurements. Against 6 measured barriers to the desorption of H₂ from Si, Ge and diamond, and of HCl and HBr from Ge, with zero-point terms added and the lowest of our mechanisms for each, r²SCAN+rVV10 was off by 0.33 eV on average (15% of their mean size), and too high in 4. On the same structures the error was 0.34 eV (15%) in HSE06-D3(BJ), 0.43 eV (19%) in rev-vdW-DF2, 0.49 eV (21%) in RPBE. Of 8 differences over 0.3 eV between those cases, r²SCAN+rVV10 had the right sign in 8, and was off by 0.63 eV (39%) on average. Most of the references rest on desorption peaks with an assumed prefactor, and are uncertain by about 15%. The largest misses, on diamond, are each for one mechanism. RPBE has no dispersion term, so can put a state that dispersion binds, as it does a large adsorbed molecule, far too high. The methods' agreement is therefore also counted without it. A value “on a cluster” is a hybrid's on the slab, corrected to the named method on a cluster that is cut from it, and so isn't independent of that hybrid's."}, {"for": ["none"], "about": "Plane-wave PAW DFT on slabs in the DFT code, with no zero-point terms. A learned potential proposed the structures, r²SCAN+rVV10 converged them, and any other method is a single point on those. This sort of step missed our check against measurements. Against 6 measured barriers to the desorption of H₂ from Si, Ge and diamond, and of HCl and HBr from Ge, with zero-point terms added and the lowest of our mechanisms for each, r²SCAN+rVV10 was off by 0.33 eV on average (15% of their mean size), and too high in 4. On the same structures the error was 0.34 eV (15%) in HSE06-D3(BJ), 0.43 eV (19%) in rev-vdW-DF2, 0.49 eV (21%) in RPBE. Of 8 differences over 0.3 eV between those cases, r²SCAN+rVV10 had the right sign in 8, and was off by 0.63 eV (39%) on average. Most of the references rest on desorption peaks with an assumed prefactor, and are uncertain by about 15%. The largest misses, on diamond, are each for one mechanism. RPBE has no dispersion term, so can put a state that dispersion binds, as it does a large adsorbed molecule, far too high. The methods' agreement is therefore also counted without it."}], "members": [{"member": "that of growth on Si", "note": "Its own record lists a doubt.", "r²SCAN+rVV10": 3.23, "HSE06-D3(BJ)": 3.22, "rev-vdW-DF2": 3.15, "RPBE": 2.8}, {"member": "none", "r²SCAN+rVV10": 3.19, "HSE06-D3(BJ)": 3.19, "rev-vdW-DF2": 3.12, "RPBE": 2.78}], "agreement": {"margin": 0.03, "all methods but RPBE": {"on_each_member's_sign": {"agree": 2, "disagree": 0}, "on_each_pair's_order": {"agree": 0, "disagree": 0, "too_close_to_tell": 1}}, "all methods": {"on_each_member's_sign": {"agree": 2, "disagree": 0}, "on_each_pair's_order": {"agree": 0, "disagree": 0, "too_close_to_tell": 1}}, "HSE06-D3(BJ) against r²SCAN+rVV10": {"on_each_member's_sign": {"agree": 2, "disagree": 0}, "on_each_pair's_order": {"agree": 0, "disagree": 0, "too_close_to_tell": 1}, "mean_difference": -0.005, "mean_absolute_difference_as_percent_of_the_mean_size": 0.2, "mean_absolute_difference_in_changes_between_members_as_percent_of_their_mean_size": 25.0}, "rev-vdW-DF2 against r²SCAN+rVV10": {"on_each_member's_sign": {"agree": 2, "disagree": 0}, "on_each_pair's_order": {"agree": 0, "disagree": 0, "too_close_to_tell": 1}, "mean_difference": -0.075, "mean_absolute_difference_as_percent_of_the_mean_size": 2.3, "mean_absolute_difference_in_changes_between_members_as_percent_of_their_mean_size": 25.0}, "RPBE against r²SCAN+rVV10": {"on_each_member's_sign": {"agree": 2, "disagree": 0}, "on_each_pair's_order": {"agree": 0, "disagree": 0, "too_close_to_tell": 1}, "mean_difference": -0.42, "mean_absolute_difference_as_percent_of_the_mean_size": 13.1, "mean_absolute_difference_in_changes_between_members_as_percent_of_their_mean_size": 50.0}}}]}